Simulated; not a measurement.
{"formula": "Rb2Li2GeO4", "space_group": "P-1", "property": "lattice thermal conductivity", "of": {"temperature_K": 300}, "method": {"name": "the phonons' Boltzmann equation with three-phonon, four-phonon and isotope scattering, and wave-like tunnelling between branches, on forces from r²SCAN", "program": "The DFT code, phono3py 4.13 and FourPhonon 1.3, with our own scripts for the force constants", "known_error": "In our test of r²SCAN near 300 K on 7 crystals with such strongly damped phonons, it was typically a factor of 1.4 from the measured value, and mostly too low."}, "notes": ["The crystal is taken as perfectly ordered, and any mixing of its elements on one kind of site, as in a solid solution, would usually lower the conductivity, and greatly if their masses differ widely.", "The conductivity is a mean over directions, for the perfect lattice as it is at 0 K, whether or not that survives to this temperature.", "The force constants were fitted to the forces in 142 randomly displaced supercells, with Born charges found by perturbation theory with r²SCAN.", "The strongest bonds set the cubic forces' share, which says little of a loosely held atom.", "The carriers' medians are weighted by the heat that each mode carries, and that of the free path needn't be the product of the other two. These medians follow whichever modes still carry the heat, so more scattering can raise them.", "Branches are counted from the lowest at each wavevector.", "The phonons' mesh has 405 wavevectors, and a listed mode's share of the heat is that of all its equivalent wavevectors together. The modes nearest Γ also stand for the longer waves that the mesh misses, so their shares, and those of the lowest frequencies, depend on the mesh. The four-phonon rates are sampled at random, so the lifetime and share of a mode that is scattered mostly that way can be far off.", "Tunnelling between branches is in the conductivity, and is left out of the shares of the heat and of the medians.", "An element's sites are numbered in the order in which the structure lists them.", "Wavevectors q are in the reciprocal axes of the conventional cell.", "The remaining notes are on the crystal's structure and ground state.", "The gap in r²SCAN is typically 20 to 30% too narrow, by our tests."], "caution": "Some of these results are doubtful; see the notes after them.", "structure": {"cell": {"a": 5.596, "b": 5.727, "c": 8.802, "alpha": 83.55, "beta": 74.19, "gamma": 85.35}, "sites": [["Rb", "2i", 0.0275, 0.1505, 0.2695], ["Rb", "2i", 0.2867, 0.7236, 0.0217], ["Li", "2i", 0.195, 0.5898, 0.4203], ["Li", "2i", 0.4273, 0.1836, 0.4392], ["Ge", "2i", 0.3556, 0.3148, 0.7235], ["O", "2i", 0.1327, 0.3595, 0.6103], ["O", "2i", 0.2285, 0.2015, 0.9179], ["O", "2i", 0.401, 0.8673, 0.3916], ["O", "2i", 0.4874, 0.4284, 0.2779]], "relaxed_in": "r²SCAN", "starting_structure": "a calculated one from the Materials Project"}, "values": {"conductivity_W_per_m_K": 1.2, "conductivity_by_axis_W_per_m_K": {"a": 1.4, "b": 1.3, "c": 1.1}, "principal_conductivities_W_per_m_K": [1.1, 1.2, 1.4], "isotopically_pure_conductivity_W_per_m_K": 1.3, "conductivity_in_100_nm_grains_W_per_m_K": 1.1, "conductivity_by_axis_within_one_100_nm_grain_W_per_m_K": {"a": 1.2, "b": 1.1, "c": 0.96}, "frequency_below_which_heat_is_carried_in_100_nm_grains_cm-1": {"50%": 45, "90%": 306}, "percent_of_heat_by_the_lowest_three_branches_in_100_nm_grains": 60, "lattice_thermal_diffusivity_mm2_per_s": 0.58, "isochoric_heat_capacity_MJ_per_m3_K": 2.17, "heat_carriers": {"median_free_path_nm": 14, "median_speed_km_per_s": 2.4, "median_lifetime_ps": 5.5, "percent_of_heat_capacity_that_carries_half_the_heat": 0.5}, "frequency_below_which_heat_is_carried_cm-1": {"50%": 42, "90%": 216}, "percent_of_heat_by_frequency_cm-1": {"0 to 50": 64, "50 to 100": 17, "100 to 150": 6, "150 to 200": 2, "200 to 250": 1, "250 to 300": 1, "300 to 350": 1, "350 to 400": 2, "400 to 450": 1, "over 450": 4}, "percent_of_heat_by_branch": {"1": 19, "2": 24, "3": 23, "4": 2, "5": 1, "6": 2, "7 to 54": 29}, "modes_that_carry_the_most_heat": [{"branch": 3, "at": "q = (1/9, 0, 0)", "equivalent_wavevectors": 2, "frequency_cm-1": 34, "speed_km_per_s": 4.7, "lifetime_ps": 15, "percent_of_heat": 4.5}, {"branch": 3, "at": "q = (0, 1/9, 0)", "equivalent_wavevectors": 2, "frequency_cm-1": 31, "speed_km_per_s": 4.4, "lifetime_ps": 16, "percent_of_heat": 4.0}, {"branch": 3, "at": "q = (1/9, 0, 1/5)", "equivalent_wavevectors": 2, "frequency_cm-1": 45, "speed_km_per_s": 4.7, "lifetime_ps": 9.8, "percent_of_heat": 3.3}, {"branch": 2, "at": "q = (0, 0, 1/5)", "equivalent_wavevectors": 2, "frequency_cm-1": 21, "speed_km_per_s": 2.7, "lifetime_ps": 19, "percent_of_heat": 2.2}, {"branch": 1, "at": "q = (0, 1/9, 0)", "equivalent_wavevectors": 2, "frequency_cm-1": 15, "speed_km_per_s": 2.5, "lifetime_ps": 24, "percent_of_heat": 1.9}, {"branch": 3, "at": "q = (1/9, 1/9, 1/5)", "equivalent_wavevectors": 2, "frequency_cm-1": 43, "speed_km_per_s": 3.9, "lifetime_ps": 9.3, "percent_of_heat": 1.9}, {"branch": 1, "at": "q = (1/9, 0, 1/5)", "equivalent_wavevectors": 2, "frequency_cm-1": 21, "speed_km_per_s": 2.6, "lifetime_ps": 18, "percent_of_heat": 1.8}, {"branch": 2, "at": "q = (0, 1/9, 0)", "equivalent_wavevectors": 2, "frequency_cm-1": 17, "speed_km_per_s": 2.7, "lifetime_ps": 19, "percent_of_heat": 1.8}], "heat_capacity_weighted_anharmonic_linewidth_percent_of_frequency": 4.2, "cubic_forces_at_classical_thermal_displacements_percent_of_harmonic": 20, "four_phonon_percent_of_heat_carrying_phonons_scattering": 16, "tunnelling_percent_of_conductivity": 24}, "ground_state": {"method": "r²SCAN", "program": "dft", "energy_above_hull_meV_per_atom": 0, "magnetic_order": "none"}, "notes_on_the_results": {"notes": ["The direction of the lowest principal value lies 14° from the normal to a and b.", "The conductivity would be 16% higher without four-phonon scattering, and unchanged in the relaxation-time approximation.", "Our own correction for the longest sound waves, which phono3py's mesh samples poorly, gives 13% of the conductivity.", "The grains' walls are taken to scatter every phonon. The conductivity in grains includes 0.30 W/(m K) of tunnelling, which was calculated again with the walls' scattering added to the modes' widths. The values by axis within one grain include tunnelling.", "Tunnelling isn't calculated again for the mean values without four-phonon scattering and with one isotope of each element, but is held at 0.30 W/(m K).", "By the fitted force constants, the lowest optical mode at Γ is 59 cm⁻¹, with 97% of its kinetic energy on Rb (91% on Rb1); and the lowest mode of the waves that double the cell, at q = (1/2, 1/2, 0), is 35 cm⁻¹, with 72% of its kinetic energy on Rb (60% on Rb2 and 11% on Rb1) and 18% on O (12% on O2). Under 40 cm⁻¹ the fit can be off by tens of cm⁻¹, and can hide a weak instability. A mode can be low because its atoms are heavy, so these shares needn't show which atom is held most loosely.", "At 300 K its phonons are strongly damped. Heat then also shifts their frequencies, which is left out, and can change the value by a third or more.", "A separate calculation of its harmonic spectrum, by frozen waves, found no imaginary mode at its own wavevectors."]}, "run_times": {"this_property": ["Drawing of randomly displaced supercells: 2 s on 4 vCPUs (AMD EPYC).", "r²SCAN single point, 28 runs (54 atoms): from 12 s to 19 s (both of those: 4 k-points) on 4 vCPUs (AMD EPYC), summing to 7.1 min.", "r²SCAN single point, 118 runs: from 5 s (54 atoms, 2×2×2 k-mesh) to 18 s (90 atoms, 6 k-points) on 16 vCPUs (AMD EPYC), summing to 20 min.", "r²SCAN DFPT permittivity and Born charges with their ground state (18 atoms, 36 k-points, further k-points of its own for the field's response): 23 s on 16 vCPUs (AMD EPYC).", "phono3py and FourPhonon, phonon Boltzmann transport with three-phonon scattering and randomly sampled four-phonon processes, after a fit of force constants to given forces (18 atoms, 405 three-phonon q-points): 14 min on 16 vCPUs (AMD EPYC).", "Together these used 9.6 vCPU-hours."]}}